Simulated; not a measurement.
{"property": "core-level binding energies and their shifts (XPS)", "surface": "bare amorphous HfO₂", "species": "HBr (hydrogen bromide), after a reaction on the surface. It is split into Br (bonded to the surface's Hf) and H (bonded to the surface's O). Within the adsorbate 1 Br–H bond opened.", "structure_from": "r²SCAN+rVV10 in our DFT code relaxed it, after a search with a learned potential. That search was for the whole adsorbate and met this product on the way, so other products may lie lower, and the barrier to it wasn't calculated. In that functional it lies at -2.77 eV from the clean slab and the free adsorbate.", "series": ["Core levels of the products of the adsorption of the hydrogen halides on bare amorphous HfO₂, changing the halogen", "Core levels of the products of the adsorption of HBr on bare HfO₂, changing its form and face", "Core levels of the products of the adsorption of HBr on amorphous HfO₂, changing how the surface is ended"], "slab": "The slab was cut from a glass that the learned potential PET-MAD-S 1.6 quenched from the melt, and that r²SCAN+rVV10 relaxed to zero stress. Its lower part is held, and carries three split water molecules. That potential placed the water, and annealed the slab, and r²SCAN+rVV10 then chose among several forms. Here its cell has 59 O, 28 Hf, 7 H and Br in all, on 1.19 nm², which makes 0.84 of the added species per nm². This is one patch of 1.2 nm² of one glass, whose sites differ from each other and from other patches'.", "definition": "A binding energy is the energy that takes one electron out of that atom's core shell, with the other electrons relaxed and the nuclei held, as in the main line of an X-ray photoelectron spectrum (XPS). It counts from the clean face's vacuum level, with the substrate's own lines held where they are on the clean face, as spectra are aligned in practice. A measured spectrum counts from the sample's Fermi level, and so lies several eV lower, so it's the distances between the lines here, the substrate's included, that compare with one. A shift is this line less the other, so that a positive one is a higher binding energy. Its initial-state part is the change in the depth of the shell's Kohn–Sham level without a hole, and its final-state part is the rest, which is negative where the hole is better screened. Satellites, multiplets and vibrations are left out.", "method": "Plane-wave PAW DFT in VASP 6.6.1, in r²SCAN, HSE06 and PBEsol, all on that one structure, with a cutoff of 450 eV, real-space projectors, Gaussian smearing of 0.05 eV, the Γ point, and the Coulomb kernel cut off across the vacuum. The PAW files are O, Hf_sv_GW, H and Br_GW. Each energy is the difference of two self-consistent total energies, with and without the hole (ΔSCF). The hole is spherical and has no spin, and the rest of the core is frozen. The runs have no spin. The electron leaves the slab. Our own classical correction turns the thin slab, with a hole in every cell, into a thick solid with one hole. It treats the hole as a charge in a layered dielectric (after Komsa and Pasquarello, Phys. Rev. Lett. 110, 095505, 2013), whose permittivity is the slab's own answer to a field in r²SCAN. With a hole the bands' fillings are held, with few or no empty bands, so VASP's warnings of too few bands and of their order are expected. The energy is minimised until a step gains under 3 meV, or for at most 16 steps (twice, if those still gain over 30), in PBEsol from the ground state's orbitals, and then in each other functional from the last one's. That aims at the state which grows out of the ground state, though where the hole pulls an empty level down, electrons can drift into it. Charges are Bader's, from critic2, and count the hole's own. They're only a rough guide to a shift, since a hole makes its atom's basin swell, and the border between two atoms of one element moves easily. So a species' gain of Bader electrons overstates what the hole draws from the slab, most of all where its atom is bonded to the surface. A bond here is a distance within about 0.4 Å of the sum of two covalent radii.", "scale": "The calculation gives only differences, so each functional is made to match one measured line of each element, which no shift depends on: Br 3d5/2 at 77.36 eV in HBr gas (as given by Beach, 1985); Hf 4f7/2 at 14.2 eV from the Fermi level in hafnium (as given by the X-Ray Data Booklet), with HSE06 made to match r²SCAN on HfCl4 gas instead; O 1s at 539.9 eV in H2O gas (as given by Ozaki et al., 2016). ", "known_errors": "Our lab check was on OH, water and small molecules on oxides, half of them on TiO₂. r²SCAN missed 14 measured shifts between two lines of one element in one sample by 0.30 eV on average, or 11% of their mean size (HSE06 by 0.31 eV and PBEsol by 0.29 eV), and by 1.1 at most, and had the right sign in 14 of the 14 of 0.2 eV or more. It missed 4 distances between lines of unlike elements by 0.34 eV on average, or 0.16% (HSE06 by 0.26 eV and PBEsol by 0.53 eV), and by 0.5 at most. That met our own marks. It had no case like this one, with such a species on this sort of substrate, so these values' errors may be larger. A transition metal's own line in a compound is less sure: r²SCAN missed 6 measured shifts of Ti, Cr, Fe and Co between gases by 0.45 eV on average, or 18% (HSE06 by 0.30 eV). The scale of Hf is set in a metallic crystal, and carries over to other materials less well. On such scales r²SCAN's binding energies of gases were off from measurements by -0.1 to +0.1 eV for Sn, -1.2 to -0.3 eV for Ti, -1.1 to -0.3 eV for Cr, +0.3 to +0.4 eV for Fe and +0.2 to +0.9 eV for Co (at most 0.3%), and no other element was tested. A distance between such a line and another element's has that error too, and shifts between like compounds should be surer. On the molecules by which we chose the PAW files, r²SCAN's shifts differed on average from those of all-electron PySCF, whose whole core relaxes, by 0.08 eV for Br (3%; 4 molecules; 0.01 eV in the final-state part alone), 0.04 eV for Hf (2%; 3 molecules; 0.25 eV in the final-state part alone) and 0.03 eV for O (2%; 8 molecules; 0.05 eV in the final-state part alone). In tests on a few insulators and semiconductors, a line moved by 0.03 eV on average and 0.16 at most with the holes twice as far apart, at the same coverage (21 holes, in PBEsol); by 0.03 eV on average and 0.10 at most with a thicker slab (9 holes, in PBEsol); by 0.01 eV on average and 0.08 at most with a finer k-mesh (15 holes, in PBEsol); by 0.03 eV on average and 0.13 at most with a cutoff of 600 eV and exact projectors (9 holes, in r²SCAN). Between our thin slabs of one compound, the distance of the substrate's own lines from each other varies by up to about 0.4 eV (0.7 in SrTiO₃). No shift of a surface species from a free molecule was checked against measurements, and such a one also has the error of the face's vacuum level. The lines are for this coverage, and include the field of the species in the other cells. In three PBEsol tests outside metals, a quarter of the coverage moved a line by 0.14 to 0.37 eV, or 14 to 27% of the species' change to the vacuum level. A line also depends on its structure: bonds 0.02 Å shorter moved one molecule's Hf 4f by 0.22 eV.", "substrate": {"about": "Its own lines are of a hole on one atom near the clean slab's middle, which is only 5 Å under its outermost atoms, moved by their initial-state shifts to the mean of that element's atoms there.", "binding_energy_eV": {"Hf 4f7/2": {"r²SCAN": 21.77, "HSE06": 21.77, "PBEsol": 21.44}, "O 1s": {"r²SCAN": 535.61, "HSE06": 535.62, "PBEsol": 535.77}}, "standard_deviation_of_those_atoms'_levels_in_r²SCAN_eV": {"Hf": 0.26, "O": 0.36}, "electronic_permittivity_in_the_slab's_middle_in_r²SCAN": 4.4, "change_of_the_vacuum_level_from_the_clean_face's_in_r²SCAN_eV": 0.14}, "lines": [{"line": "Br 3d5/2", "atom": "Br1", "which_is": "Br, bonded to Hf of the surface", "atoms_like_it_with_itself": 1, "bond_lengths_ang": {"surface Hf": [2.55]}, "height_over_the_clean_face's_outermost_heavy_atom_ang": 0.7, "binding_energy_eV": {"r²SCAN": 73.87, "HSE06": 73.89, "PBEsol": 73.93}, "shifts": [{"from": "free HBr's Br bonded to H", "eV": {"r²SCAN": -3.49, "HSE06": -3.47, "PBEsol": -3.43}, "initial-state_part_in_r²SCAN_eV": -1.24, "final-state_part_in_r²SCAN_eV": -2.25}], "in_r²SCAN": {"bader_charge_without_and_with_the_hole_e": [-0.64, 0.1], "species'_gain_of_bader_electrons_with_the_hole": 0.26, "correction_for_the_hole's_images_already_included_eV": 2.66}}, {"line": "Hf 4f7/2", "atom": "Hf2", "which_is": "surface Hf bonded to 5 O, and to Br of the species", "atoms_like_it_with_itself": 1, "bond_lengths_ang": {"O": [2.04, 2.05, 2.16, 2.2, 2.21], "species Br": [2.55]}, "height_over_the_clean_face's_outermost_heavy_atom_ang": -1.7, "binding_energy_eV": {"r²SCAN": 22.04, "HSE06": 22.05, "PBEsol": 21.68}, "shifts": [{"from": "the substrate's own line", "eV": {"r²SCAN": 0.27, "HSE06": 0.27, "PBEsol": 0.24}, "initial-state_part_in_r²SCAN_eV": 0.29, "final-state_part_in_r²SCAN_eV": -0.02}], "in_r²SCAN": {"bader_charge_without_and_with_the_hole_e": [2.58, 2.65], "correction_for_the_hole's_images_already_included_eV": 2.41}}, {"line": "O 1s", "atom": "O3", "which_is": "surface O bonded to H and 2 Hf", "atoms_like_it_with_itself": 1, "bond_lengths_ang": {"H": [0.96], "Hf": [2.17, 2.18]}, "height_over_the_clean_face's_outermost_heavy_atom_ang": -0.5, "binding_energy_eV": {"r²SCAN": 537.18, "HSE06": 537.17, "PBEsol": 537.2}, "shifts": [{"from": "the substrate's own line", "eV": {"r²SCAN": 1.57, "HSE06": 1.55, "PBEsol": 1.43}, "initial-state_part_in_r²SCAN_eV": 0.49, "final-state_part_in_r²SCAN_eV": 1.08}], "in_r²SCAN": {"bader_charge_without_and_with_the_hole_e": [-1.33, -0.81], "correction_for_the_hole's_images_already_included_eV": 2.49}}], "agreement_of_the_functionals": {"shifts_whose_sign_they_agree_on": 3, "shifts_whose_sign_they_disagree_on": 0, "their_mean_span": "0.08 eV, or 4% of the shifts' mean size"}, "clean_face's_top_atoms'_binding_energies_in_r²SCAN_eV": ["O bonded to 3 Hf, 2.7 Å deep: 535.61", "Hf bonded to 5 O, 0.8 Å deep: 21.31", "Hf bonded to 5 O, 1.9 Å deep: 21.94", "O bonded to 2 Hf, 0.5 Å deep: 534.55", "O bonded to 2 Hf, 0.4 Å deep: 535.39", "Hf bonded to 6 O, 1.3 Å deep: 21.36", "Hf bonded to 6 O, 2.1 Å deep: 22.14", "Hf bonded to 7 O, 2.2 Å deep: 22.02", "O bonded to 4 Hf, 2.2 Å deep: 536.06"], "structure": {"about": "In Å, with z along the outward normal. The atoms with lines are numbered, and the rest of the species and the slab's nearest atoms follow.", "cell_ang": [[11.045, 0.0, 0.0], [-0.301, 10.819, 0.0], [0.0, 0.0, 22.0]], "atoms": ["Br1 0.00 0.00 0.00", "Hf2 -0.92 -0.30 -2.36", "O3 0.11 3.54 -1.14", "H -0.28 3.22 -0.32", "O 0.04 1.03 -3.57", "O 0.41 -1.83 -2.69", "O -1.99 1.55 -2.01", "Hf -0.74 2.99 -3.06", "Hf 1.67 4.98 -1.64", "O -2.06 -2.15 -2.00", "O -2.53 -0.25 -3.87", "O 1.13 3.95 -3.29", "O -1.47 -5.85 -2.72", "O 3.32 3.98 -1.17", "Hf -3.67 -1.94 -3.22", "O 1.14 6.67 -0.72", "Hf -3.79 1.46 -3.02", "Hf -1.08 -3.82 -2.81", "O -4.48 -0.31 -2.16", "O -0.99 -3.02 -4.69"]}, "run_times": ["the ground state of a slab in VASP, in PBEsol and then r²SCAN and then HSE06, with its answer to a field (95 atoms): 1,833 s on 16 vCPUs (Intel Xeon).", "a core hole of a slab in VASP, in PBEsol and then r²SCAN and then HSE06, 3 runs (95 atoms): 970 to 1,177 s each on 16 vCPUs (AMD EPYC, Intel Xeon)."]}